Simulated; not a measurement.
{"formula": "SrAg2SnSe4", "space_group": "I222", "property": "relaxed structure and formation energy", "method": {"name": "r²SCAN+rVV10", "program": "dft", "known_error": "On compounds with a large volume per atom in our tests, it missed measured formation enthalpies by 0.06 eV per atom and volumes by 1.7% on average. Its competing phases and elements may have used any of our builds. Put on one zero, their energies agreed within 0.13 meV per atom in nine of ten, but about one magnetic run in fifty ended in another state."}, "notes": ["A learned potential took the relaxation's first steps, and DFT finished it. No distortion of lower symmetry was looked for, except any that an order of spins or orbitals brings, so the crystal may be unstable against one.", "The values with spin–orbit coupling rest on a further run, with no atom moved. All the others leave it out.", "The hull is built from a list of measured and predicted phases of these elements, in the same method. Most of those were relaxed by a learned potential and then loosely by DFT, which in a few left the potential's cell as it was.", "In our tests the cohesive energies of 22 transition metals missed by 0.4 eV per atom on average, and a compound carries its elements' errors in proportion.", "Our list of phases has no other structure of this formula, so none was compared.", "r²SCAN+rVV10 puts Cu's and Ag's filled d levels too high, so such a compound's gap is typically 0.6 to 1.1 eV too narrow, and can close."], "caution": "Some of these results are doubtful; see the notes after them.", "values": {"formation_energy_eV_per_atom": -0.804, "energy_above_hull_meV_per_atom": 10, "cohesive_energy_eV_per_atom": 3.62, "band_gap_eV": 0.16, "gap_is_direct": false, "least_direct_gap_eV": 0.49, "density_g_per_cm3": 5.79, "volume_Å3_per_atom": 26.47, "magnetic_order": "none", "formation_energy_with_spin_orbit_eV_per_atom": -0.801, "band_gap_with_spin_orbit_eV": 0.16, "least_direct_gap_with_spin_orbit_eV": 0.5, "dimensions_of_bonding": 3, "is_polar": false, "nearest_neighbours_Å": {"Sn–Se": 2.53, "Ag–Se": 2.58, "Sr–Se": 3.3}, "neighbours": {"Ag": "4 Se (2 at 2.58 and 2 at 2.87 Å) and 1 Ag at 2.95 Å [AgSe₄, with angles of 89, 91, 136 and 179°]", "Sr": "8 Se (4 at 3.30 and 4 at 3.39 Å) [SrSe₈ triangular dodecahedron]", "Sn": "4 Se at 2.53 Å [SnSe₄ tetrahedron]", "Se": "1 Sn at 2.53 Å, 2 Ag at 2.58 and 2.87 Å and 2 Sr at 3.30 and 3.39 Å"}, "shortest_distances_of_other_pairs_Å": {"Ag–Sn": 3.88, "Ag–Sr": 3.97}, "lowest_mixture_of_other_formulas": [{"formula": "Ag8SnSe6", "space_group": "Pmn2_1", "share_of_atoms": 0.341, "formation_energy_eV_per_atom": -0.191, "structure_is_from": "the Materials Project"}, {"formula": "AgSnSe2", "space_group": "R-3m", "share_of_atoms": 0.273, "formation_energy_eV_per_atom": -0.357, "structure_is_from": "the Materials Project"}, {"formula": "Sr2SnSe5", "space_group": "P2_12_12", "share_of_atoms": 0.273, "formation_energy_eV_per_atom": -1.394, "structure_is_from": "the Materials Project"}, {"formula": "SrSe", "space_group": "Fm-3m", "share_of_atoms": 0.114, "formation_energy_eV_per_atom": -2.388, "structure_is_from": "the Materials Project"}], "energy_above_that_mixture_meV_per_atom": 10}, "structure": {"cell": {"a": 7.175, "b": 7.374, "c": 8.004}, "sites": [["Ag", "4i", 0, 0, 0.316], ["Sr", "2b", 0.5, 0, 0], ["Sn", "2d", 0, 0.5, 0], ["Se", "8k", 0.2046, 0.2999, 0.1806]], "relaxed_in": "r²SCAN+rVV10", "before_relaxation": {"source": "a calculated one, made by putting other elements into a structure from the Materials Project or the Crystallography Open Database and relaxing it with the learned potential PET-OMat", "space_group": "I222", "cell": {"a": 7.226, "b": 7.512, "c": 8.215}, "sites": [["Ag", "4i", 0, 0, 0.3173], ["Sr", "2b", 0.5, 0, 0], ["Sn", "2d", 0, 0.5, 0], ["Se", "8k", 0.2059, 0.3045, 0.1831]]}}, "notes_on_the_results": {"notes": ["With a gap as narrow as this crystal's, r²SCAN+rVV10 can put the wrong valley lowest, as it does in Ge.", "Through its 4 Se, Ag shares edges with 4 Sr, and corners with 4 Ag (Ag–Se–Ag 149°) and 4 Sn. Through its 8 Se, Sr shares edges with 8 Ag and 2 Sn, and corners with 8 Sr and 4 Sn. Through its 4 Se, Sn shares edges with 2 Sr, and corners with 8 Ag and 4 Sr.", "The formation energy is relative to fcc Ag, fcc Sr (ferromagnetic in r²SCAN+rVV10, unlike the real metal; the moments lower that metal by about 8 meV per Sr atom), grey Sn and trigonal Se.", "The relaxed crystal is itself among the listed phases, one from OQMD.", "No moments survive from a start with parallel spins.", "The band gap is indirect, from the zone-boundary point k = (0, 0, 1) to Γ. The least direct gap lies at the zone-boundary point k = (0, 0, 1). Here k is in the reciprocal axes of the conventional cell."]}, "run_times": {"relaxation_and_ground_state": ["The learned potential PET-MAD, first guess at the structure, which DFT may not use (8 atoms): 13 s on 4 vCPUs (AMD EPYC).", "r²SCAN+rVV10 single point, 6 runs (8 atoms): from 6 s (4×4×4 k-mesh) to 14 s (192 k-points) on 4 vCPUs, summing to 59 s.", "r²SCAN+rVV10 relaxation (8 atoms, 96 k-points, 7 steps): 68 s on 4 vCPUs (Intel Xeon Platinum 8259CL).", "r²SCAN+rVV10 single point with band energies, 2 runs (8 atoms, 108 k-points): 10 s (bands at 8 k-points) and 36 s (bands at 95 k-points) on 4 vCPUs.", "r²SCAN+rVV10+SOC single point with band energies (8 atoms, 4×4×4 k-mesh, bands at 10 k-points): 29 s on 4 vCPUs (AMD EPYC 9R45).", "Together these used 14 vCPU-minutes."]}}